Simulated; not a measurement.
{"formula": "Bi8Te9", "space_group": "R-3m", "property": "Seebeck coefficient against doping and temperature", "of": {"carriers": "holes"}, "method": {"name": "Boltzmann equation at a constant relaxation time, on HSE06's bands with spin–orbit coupling, as our own script fitted them to its levels and r²SCAN's", "program": "The DFT code and BoltzTraP2 26.3.1", "known_error": "In our tests on five undoped semimetals at 300 K, it had the wrong sign in two, and missed the measured coefficients by 8 to 79 μV/K, while it gave another, Fe₂VAl, a false gap of about 1 eV. In later tests with the DFT code on ScAs and WSi₂, whose bands overlap by over 1 eV, it had the right signs, and missed their small coefficients by up to 7 μV/K. Our only test on a doped crystal whose bands overlap by over 0.1 eV in r²SCAN was Cu₃SbSe₄, which is really a semiconductor, and there it missed measured coefficients by up to 370 μV/K. Our checks add no k-points between the lines that a note describes, so a value can occasionally be off by several times what they show, above all where many bands cross near an edge, as in a supercell."}, "notes": ["Each mass is that of one parabolic band with as many holes and the same conductivity or Seebeck coefficient. Those are of the holes alone, and count the undoped crystal's own among them.", "While one sign of carrier conducts, the coefficient depends on how the relaxation time changes with energy, and not on its length. The second set of values has scattering in proportion to the density of states, which in doped crystals missed measurements by more, nearly always falling short, and sometimes had the wrong sign. Among undoped semimetals it had the measured sign in CoSi, NbP, NbAs, TaAs and ScAs, but on r²SCAN's bands not in Fe₂VAl.", "Doping only moves the Fermi level in the static crystal's bands, which is crude at 10²¹ per cm³. Phonon drag and polarons are left out, and whether the crystal can be so doped or so heated isn't calculated."], "caution": "Some of these results are doubtful; see the notes after them.", "values": {"net_doping_per_cm3": [1e+18, 1e+19, 1e+20, 1e+21], "seebeck_coefficient_microvolt_per_K": {"300 K": [33, 36, 29, 26], "600 K": [-12, -8, 16, 46], "900 K": [-41, -38, -14, 55]}, "seebeck_coefficient_with_scattering_by_density_of_states_microvolt_per_K": {"300 K": [8, 11, -11, 0], "600 K": [-44, -42, -30, -9], "900 K": [-50, -50, -48, -20]}, "seebeck_coefficient_by_axis_microvolt_per_K": {"a": {"300 K": [35, 38, 28, 25], "600 K": [-10, -6, 17, 43], "900 K": [-37, -35, -12, 50]}, "c": {"300 K": [-36, -34, 40, null], "600 K": [-60, -55, -18, null], "900 K": [null, -132, -84, null]}}, "conductivity_over_relaxation_time_1e18_per_ohm_m_s": {"300 K": [9.0, 9.3, 13, 18], "600 K": [11, 11, 12, 19], "900 K": [14, 14, 13, 19]}, "conductivity_over_relaxation_time_by_axis_1e18_per_ohm_m_s": {"a": {"300 K": [13, 14, 19, 26], "600 K": [16, 16, 18, 27], "900 K": [20, 20, 19, 27]}, "c": {"300 K": [0.81, 0.77, 0.77, null], "600 K": [0.99, 0.97, 0.9, null], "900 K": [1.5, 1.5, 1.2, null]}}, "undoped_seebeck_coefficient_microvolt_per_K": {"300 K": 33, "600 K": -12, "900 K": -41}, "undoped_seebeck_coefficient_with_scattering_by_density_of_states_microvolt_per_K": {"300 K": 8, "600 K": -44, "900 K": -50}, "undoped_seebeck_coefficient_by_axis_microvolt_per_K": {"a": {"300 K": 35, "600 K": -11, "900 K": -38}, "c": {"300 K": -36, "600 K": -60, "900 K": null}}, "undoped_conductivity_over_relaxation_time_1e18_per_ohm_m_s": {"300 K": 8.9, "600 K": 11, "900 K": 14}, "undoped_conductivity_over_relaxation_time_by_axis_1e18_per_ohm_m_s": {"a": {"300 K": 13, "600 K": 16, "900 K": 20}, "c": {"300 K": 0.81, "600 K": 0.99, "900 K": 1.5}}, "undoped_carriers_of_each_sign_per_cm3": {"300 K": 3.3e+19, "600 K": 5.8e+19, "900 K": 9.3e+19}, "fermi_level_below_the_valence_band_top_eV": {"300 K": [0.04, 0.05, 0.1, 0.43], "600 K": [0.03, 0.04, 0.09, 0.41], "900 K": [0.02, 0.03, 0.07, 0.39]}, "conductivity_mass_in_electron_masses": {"300 K": [0.17, 0.18, 0.27, 1.6], "600 K": [0.31, 0.32, 0.4, 1.5], "900 K": [0.48, 0.48, 0.56, 1.5]}, "seebeck_mass_in_electron_masses": {"300 K": [0.47, 0.47, 0.37, 0.85], "600 K": [0.43, 0.43, 0.38, 0.78], "900 K": [0.42, 0.41, 0.39, 0.67]}, "highest_power_factor_over_relaxation_time_1e10_W_per_m_K2_s": {"300 K": 1.6, "600 K": 3.9, "900 K": null}, "doping_at_that_power_factor_per_cm3": {"300 K": 4e+19, "600 K": 1e+21, "900 K": null}, "seebeck_coefficient_at_that_power_factor_microvolt_per_K": {"300 K": 38, "600 K": 46, "900 K": null}, "overlap_of_these_bands_eV": 0.19}, "structure": {"cell": {"a": 4.414, "c": 105.661}, "sites": [["Bi", "6c", 0, 0, 0.1176], ["Bi", "6c", 0, 0, 0.1745], ["Bi", "6c", 0, 0, 0.3526], ["Bi", "6c", 0, 0, 0.4126], ["Te", "3a", 0, 0, 0], ["Te", "6c", 0, 0, 0.0632], ["Te", "6c", 0, 0, 0.2348], ["Te", "6c", 0, 0, 0.298], ["Te", "6c", 0, 0, 0.4672]], "relaxed_in": "r²SCAN+rVV10", "starting_structure": "a calculated one from the Materials Project"}, "ground_state": {"method": "r²SCAN+rVV10", "program": "dft", "energy_above_hull_meV_per_atom": null, "magnetic_order": "none"}, "notes_on_the_results": {"notes": ["The bands are r²SCAN's, corrected by a fit to HSE06's own levels at 46 k-points. Near the edges the fit misses a point that is left out of it by about 14 meV, on average.", "The bands have an overlap of 0.19 eV, against an overlap of 0.21 eV in r²SCAN with spin–orbit coupling. A narrow gap or an overlap can change much with the method, and these results with it. HSE06 was made self-consistent on a thin k-mesh, which can widen a narrow gap by about 0.05 eV.", "The sums count the calculated bands' states within 1.2 eV of the band edges, with BoltzTraP2's limit on the Fermi function's argument (fd._FD_XMAX) set to 60. For the second set, our script finds the mean squared velocity at each energy in bins of 0.005 meV, on up to eight randomly shifted k-meshes.", "BoltzTraP2 interpolated the bands from 1,289 k-points that symmetry leaves distinct, and misses further points near the edges by about 1 meV. The crystal's lattice planes lie up to 35.2 Å apart, so each k-point near a band edge was put on a line of 16 across the zone, at right angles to those planes. As a check, the sums were repeated with lines of half as many, and with a Fourier series that is smoother from one line to the next, and on a coarser mesh of the interpolated bands, each time with other random shifts. That changes the given tables of Seebeck coefficients and conductivities by 5% or less, with a coefficient's size taken as at least 86 μV/K and at most 500. Any that it changes by over 5%, or doesn't give, is null, as is an axis's coefficient wherever its conductivity is. So is any mass or power factor that rests on one, or itself changes by over 10%, or whose best doping isn't settled.", "If the real crystal has a gap, even HSE06 may leave it too narrow or closed, since the structure was relaxed without one, which can move the bonds that set it.", "The undoped crystal's own electrons and holes change the coefficient by 10 μV/K or more up to 10²⁰ per cm³ at 300 K, up to 10²⁰ at 600 K and up to 10²⁰ at 900 K, and the second set's often at heavier doping and lower temperature too. Those values, of which some even have their sign reversed, hang on the overlap, and on giving electrons and holes the same relaxation time.", "The undoped values hang on the overlap, and the coefficient above all on the assumption that electrons and holes have the same relaxation time.", "The values without an axis are for grains of all orientations side by side. It can conduct under 5% as well along c as it does at best, so the coefficient there is of little use, and a few carriers of the other sign can set it.", "The highest power factor is sought among the dopings of 10¹⁷ to 10²¹ per cm³ that give the coefficient the carriers' own sign, and leave the Fermi level within 0.5 eV of the overlap. At 600 K it is still rising at one of those limits. At 300 and 600 K its coefficient is under 100 μV/K in size, so the carriers' own conduction of heat would leave a poor thermoelectric.", "The remaining notes are on the crystal's structure and ground state.", "The ground state's bands, in r²SCAN+rVV10, touch or overlap only slightly, and that functional can close a real gap.", "Spin–orbit coupling takes the ground state's density of states at the Fermi level from 0.01 to 0.07 per eV per atom."]}, "run_times": {"this_property": ["r²SCAN single point, 2 runs (17 atoms): 29 s (100 k-points) and 30 s (25 k-points) on 4 vCPUs.", "r²SCAN single point with band energies, 3 runs (17 atoms, 49 k-points): from 23 s (bands at 15 k-points) to 56 s (bands at 35 k-points) on 4 vCPUs (Intel Xeon), summing to 2.0 min.", "r²SCAN+SOC single point with band energies, 28 runs (17 atoms, 49 k-points): from 21 s (bands at 4 k-points) to 3.7 min (bands at 55 k-points) on 16 vCPUs, summing to 43 min.", "Gaussian-process model of a hybrid's correction to the bands, 4 runs: 2 to 4 s each on 4 vCPUs (Intel Xeon), summing to 12 s.", "HSE06+SOC single point with band energies, 7 runs (17 atoms, 16 k-points, bands at 6 k-points, light settings): 15 to 18 min each on 16 vCPUs (AMD EPYC), summing to 1.9 h.", "BoltzTraP2, band interpolation and Boltzmann transport (17 atoms, 18 bands, 1,289 irreducible k-points): 2.3 min on 16 vCPUs (AMD EPYC).", "BoltzTraP2, band interpolation and Boltzmann transport, 3 runs (17 atoms, 18 bands): from 30 s (649 irreducible k-points) to 3.4 min (1,289 irreducible k-points) on 4 vCPUs (AMD EPYC), summing to 6.4 min.", "Together these used 43 vCPU-hours."]}}